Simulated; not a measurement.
{"formula": "CuInSe2", "space_group": "I-42d", "property": "sound speeds, the Debye temperature, and rough estimates of the thermal conductivity", "method": {"name": "Christoffel's equation for sound, starting from the crystal as relaxed in LAK", "program": "VASP 6.6.1", "run_in": "LAK", "by_quantity": ["Debye temperature, longitudinal speed of sound, transverse speed of sound: LAK, from the elastic constants"], "in_general": "The elastic constants, from strained cells in the ground state's own method, give the speeds and the Debye temperature. Cahill's model gives the conductivity of a glass, and Slack's formula a rough one for the crystal, with no scattering calculated and the anharmonicity guessed from Poisson's ratio. In our test on 51 measured crystals, with r²SCAN's elastic constants, Slack's was typically off by a factor of 2.6, either way. The ground state's own program gives the stresses. Our own scripts fit the elastic constants to them, and apply the published formulas."}, "values": {"longitudinal_sound_speed_of_a_polycrystal_in_km/s": 4.02, "shear_sound_speed_of_a_polycrystal_in_km/s": 2.09, "Debye_mean_of_the_sound_speeds_in_km/s": 2.31, "highest_sound_speed_in_any_direction_in_km/s": 4.27, "lowest_sound_speed_in_any_direction_in_km/s": 1.63, "acoustic_impedance_of_a_polycrystal_in_MRayl": 21.6, "Debye_temperature_from_the_elastic_constants_in_K": 233, "least_lattice_thermal_conductivity_at_300_K_by_Cahill's_model_in_W/(m_K)": 0.5, "lattice_thermal_conductivity_at_300_K_by_Slack's_formula_in_W/(m_K)": 2.3}, "structure": {"cell": {"a": 5.914, "c": 11.863}, "sites": [["Cu", "4a", 0, 0, 0], ["In", "4b", 0, 0, 0.5], ["Se", "8d", 0.2247, 0.25, 0.125]], "relaxed_in": "LAK", "starting_structure": "a measured one from the Crystallography Open Database"}, "notes_on_the_results": {"notes": ["Sound, from the elastic constants by VASP's LAK: in a polycrystal 4.02 km/s lengthwise and 2.09 in shear, from a bulk modulus of 55.7 GPa, a shear modulus of 23.4 GPa and a density of 5.38 g/cm³. Its acoustic impedance is 21.6 MRayl.", "The three waves' speeds in km/s are 3.77, 2.47 and 2.35 along a; 3.71, 2.47 and 2.47 along c. Over all directions they range from 1.63 to 4.27.", "Debye temperature: 233 K, from a mean speed of 2.31 km/s, which is over the single crystal's directions and weights the slowest waves most.", "Cahill's model gives 0.50 W/(m K) at 300 K for the conductivity that its lattice would have as a glass, which is roughly the least that it could have.", "Slack's formula gives 2.3 W/(m K) at 300 K, for 8 atoms in the primitive cell and a Grüneisen parameter of 1.87, which is only guessed from Poisson's ratio, 0.32. No scattering of phonons was calculated."]}, "run_times": {"this_calculation": ["The learned potential PET-OMat, finite-difference Hessian to precondition DFT's relaxation, 4 runs (8 atoms): 15 to 17 s each on 4 vCPUs (AMD EPYC), summing to 64 s.", "VASP, LAK relaxation in a fixed cell for the elastic constants, 4 runs (8 atoms, 12×12×12 k-mesh): from 12 min (3 steps) to 1.7 h (9 steps) on 32 vCPUs (AMD EPYC), summing to 3.3 h.", "Together these used 105 vCPU-hours."]}}